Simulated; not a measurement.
{"formula": "Al2O3", "space_group": "R-3c", "property": "point defect", "of": {"defect": "In on Al's site"}, "method": {"name": "HSE06 supercell at one k-point, with the atoms relaxed from where r²SCAN left them after a search in PBEsol, and corrected for its size, with r²SCAN's changes of energy in a larger supercell of 190 atoms", "program": "VASP 6.6.1, with our DFT code for the band gap and the permittivities, and pydefect 0.10.1 for the correction", "known_error": "This sort of defect wasn't checked systematically, but donors' levels deeper than 0.1 eV were 0.3 eV from measured ones on average, and anion vacancies' 0.5 eV; those tests had no larger supercell and no relaxation in the hybrid. This method failed a later check on impurities of many sorts, though it would have passed without the cases in Ge. It missed 11 of 52 measured levels, and we allowed at most a fifth. With each missed one put at a band edge, it was off by 17% of the gap on average, and a guess of mid-gap by 24%. That leaves out 54 more, which it hadn't settled or hadn't been run for. Of the 33 in hosts other than Ge it missed 2, and was off by 9%, against that guess's 24%."}, "notes": ["Charges from +2 to −2 were calculated, in a supercell of 80 atoms whose images lie 9.5 Å apart. There, at one mean-value k-point, away from Γ, VASP relaxed 26 defect structures with PBEsol, and then, with r²SCAN, the best at each charge that the defect held. A relaxation stops, often at its first step in the second functional, once it is predicted to gain under 4 meV more in the first or 8 meV in the second, and that gain is counted. One that runs out of steps may have up to 50 meV left. The size correction (after Kumagai and Oba) uses a static permittivity of 9.3 to 11.3 by axis.", "An electron that might trap itself beside it wasn't sought.", "The remaining notes are on the crystal's structure and ground state.", "The gap in r²SCAN is typically 20 to 30% too narrow, by our tests."], "caution": "Some of these results are doubtful; see the notes after them.", "structure": {"cell": {"a": 4.759, "c": 12.995}, "sites": [["Al", "12c", 0, 0, 0.1481], ["O", "18e", 0.3064, 0, 0.25]], "relaxed_in": "r²SCAN", "starting_structure": "a measured one from the Crystallography Open Database"}, "values": {"stable_charges": null, "transition_levels": null}, "ground_state": {"method": "r²SCAN", "program": "our DFT code", "energy_above_hull_meV_per_atom": 0, "magnetic_order": "none"}, "notes_on_the_results": {"notes": ["VASP then relaxed the perfect cell and six of the defect's structures in HSE06, on the same lattice. The perfect cell's atoms hardly moved. The valence-band top is the perfect cell's highest level, moved by r²SCAN's step from its k-point to the true top, and the gap of 8.1 eV is HSE06's by our DFT code.", "With r²SCAN, VASP also relaxed the states that are stable or nearly so in a larger supercell, of 190 atoms whose images lie 12.7 Å apart, and corrected them likewise. That changed their energies by −0.04 eV at +1, −0.05 eV at 0, −0.20 eV at −1 and −0.51 eV at −2. HSE06 wasn't run in that cell, and its energies at those charges are given the same changes. A still larger cell might move a level by up to as much again, either way.", "Its levels in HSE06 aren't settled, since the study in r²SCAN, with self-interaction taken out, traps a hole on it, and the hybrid binds it less than that study does, and by under 0.6 eV if at all, starting from a structure from that study.", "Counting from the valence-band top, the study from r²SCAN's energies, in the same gap, has (+1/0) at 0.93 eV; (0/−1) at 7.53 eV; (−1/−2) at 7.53 eV. That study's energy at a charge of +1 isn't plain r²SCAN's, whose self-interaction tends to spread a carrier. The trapped hole's energy is taken from its orbital, as calculated in the same structure without that carrier. Not all of that study's levels are settled.", "These further numbers aren't settled. By HSE06's own states, at +2, +1, 0, −1 and −2, (+1/0) lies 0.22 eV above the valence-band top, and (0/−2) lies 0.67 eV below the conduction-band bottom.", "This defect has no settled list of stable charges in HSE06 or DD-RSH-CAM, so the functionals aren't compared on those, or on whether it has donor or acceptor levels. No level has a value in two of them. These results aren't independent: each hybrid starts from r²SCAN's structures and spins and tries no other charge, and r²SCAN takes HSE06's band edges.", "Across a series of dopants on Al's site in this crystal, r²SCAN, HSE06 and DD-RSH-CAM agree on the trend of the levels that all three give as values. Among 5 dopants, 13 pairs of those levels have the same charges and lie at least 5% of the gap apart in some functional, and all three put 13 of these pairs in the same order. That leaves out any level that one of them doesn't settle, on which they may agree less. On whether a dopant can turn positive, negative, both or neither anywhere in the gap, they agree for 6 of the 6 whose stable charges all three give."]}, "run_times": {"this_property": ["Our DFT code, r²SCAN single point (10 atoms, 100 k-points): 6 s on 4 vCPUs (Intel Xeon).", "Our DFT code, HSE06 single point with band energies (10 atoms, 4×4×4 k-mesh, bands at 1 k-point): 9 s on 16 vCPUs (AMD EPYC).", "Our DFT code, r²SCAN single point with band energies (10 atoms, 6×6×6 k-mesh, bands at 4 k-points): 5 s on 4 vCPUs (Intel Xeon).", "Our DFT code, r²SCAN DFPT Γ-point phonons, permittivity and Born charges with their ground state (10 atoms, 100 k-points, further k-points of its own for the field's response): 9 s on 16 vCPUs (AMD EPYC).", "pydefect, finite-size charge corrections, 38 runs: 2 to 4 s each on 4 vCPUs (Intel Xeon), summing to 78 s.", "Its runs, timed or not, include those on the perfect crystal, and the semilocal search for the defect's structures."]}}